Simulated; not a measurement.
{"formula": "SrCuNpO5", "space_group": "P-1", "property": "relaxed structure and formation energy", "method": {"name": "r²SCAN", "program": "dft", "known_error": "On compounds of Pa to Cm in our tests, with or without rVV10, it missed over 50 measured formation enthalpies by 0.07 to 0.08 eV per atom and 147 volumes by 2.2% on average."}, "notes": ["A learned potential took the relaxation's first steps, and DFT finished it. No distortion of lower symmetry was looked for, except any that an order of spins or orbitals brings, so the crystal may be unstable against one.", "The values with spin–orbit coupling rest on a further run, with no atom moved and the spins started along c. All the others leave it out. With Pa to Cm we haven't tested the coupling's effect on the formation energy against measurement, and it can differ much between functionals and between programs.", "The hull is built from a list of measured and predicted phases of these elements, in the same method. Most of those were relaxed by a learned potential and then loosely by DFT, which in a few left the potential's cell as it was.", "In our tests the cohesive energies of 22 transition metals missed by 0.4 eV per atom on average, and a compound carries its elements' errors in proportion.", "In our tests the cohesive energies of Th to Cm missed by up to 1 eV per atom.", "A label such as Np1 counts that element's sites, in the structure's order.", "The formation energy is relative to fcc Sr (ferromagnetic in r²SCAN, unlike the real metal; the moments lower that metal by about 8 meV per Sr atom), fcc Cu, α-Np and O₂ molecules.", "Our list of phases has no other structure of this formula, so none was compared.", "A partly filled 5f shell has several states in r²SCAN, and a calculation can end in one that is up to 0.1 eV per atom above the lowest, with another gap and another ranking of the magnetic orders. An order of the 5f electrons can distort a crystal far more here than it really does: in our tests it strained a cubic one by 3.5%.", "The moments on neptunium are the spins alone, without the orbital moment, which opposes the spin and is usually as large or larger. The real moments on neptunium, and their order, may be quite different, or they may vanish.", "Neptunium has no stable isotope, so this crystal is radioactive.", "r²SCAN can choose the wrong magnetic order, or give one to a crystal that really has none."], "caution": "Some of these results are doubtful; see the notes after them.", "values": {"formation_energy_eV_per_atom": -2.551, "energy_above_hull_meV_per_atom": 98, "cohesive_energy_eV_per_atom": 5.58, "band_gap_eV": 0.64, "gap_is_direct": true, "least_direct_gap_eV": 0.64, "density_g_per_cm3": 6.5, "volume_Å3_per_atom": 14.95, "magnetic_order": "ferrimagnetic", "kind_of_order_is_decided_in_this_method": true, "net_moment_μB_per_formula_unit": 0.0, "formation_energy_with_spin_orbit_eV_per_atom": -2.586, "band_gap_with_spin_orbit_eV": 0.56, "dimensions_of_bonding": 3, "is_polar": false, "nearest_neighbours_Å": {"Cu–O": 1.83, "Np–O": 1.89, "Sr–O": 2.5}, "neighbours": {"Sr": "8 O at 2.50 to 3.02 Å", "Cu": "3 O (2 at 1.83 and 1 at 1.88 Å) [CuO₃, flat, with angles of 104, 110 and 145°]", "Np1": "6 O (2 at 1.89, 2 at 2.13 and 2 at 2.20 Å, the nearest two 180° apart) [NpO₆ octahedron, uneven bonds, angles 83 to 97°]", "Np2": "6 O (2 at 2.04, 2 at 2.06 and 2 at 2.10 Å) [NpO₆ octahedron, angles 86 to 94°]", "O1": "1 Cu at 1.88 Å, 1 Np at 2.13 Å and 2 Sr at 2.58 and 2.78 Å", "O2": "2 Np at 2.06 and 2.20 Å (131° apart) and 1 Sr at 2.50 Å", "O3": "1 Cu at 1.83 Å, 1 Np at 2.10 Å and 2 Sr at 2.67 and 3.02 Å", "O4": "1 Cu at 1.83 Å, 1 Np at 2.04 Å and 1 Sr at 2.53 Å", "O5": "1 Np at 1.89 Å and 2 Sr at 2.54 and 2.65 Å"}, "shortest_distances_of_other_pairs_Å": {"Cu–Cu": 3.17, "Cu–Np": 3.39, "Sr–Cu": 3.68, "Sr–Np": 3.69, "Np–Np": 3.88}, "lowest_mixture_of_other_formulas": [{"formula": "SrNpO4", "space_group": "Pbcm", "share_of_atoms": 0.75, "formation_energy_eV_per_atom": -3.276, "structure_is_by_analogy": true}, {"formula": "CuO", "space_group": "C2/c", "share_of_atoms": 0.25, "formation_energy_eV_per_atom": -0.771, "structure_is_from": "the Materials Project"}], "energy_above_that_mixture_meV_per_atom": 98}, "structure": {"cell": {"a": 5.815, "b": 6.238, "c": 7.761, "alpha": 109.72, "beta": 94.61, "gamma": 111.81}, "sites": [["Sr", "2i", 0.3552, 0.6913, 0.1889], ["Cu", "2i", 0.2381, 0.6362, 0.6736], ["Np", "1a", 0, 0, 0], ["Np", "1b", 0, 0, 0.5], ["O", "2i", 0.0774, 0.6802, 0.8747], ["O", "2i", 0.1434, 0.9846, 0.2642], ["O", "2i", 0.2624, 0.8727, 0.5779], ["O", "2i", 0.2851, 0.3525, 0.6428], ["O", "2i", 0.3283, 0.2344, 0.0149]], "relaxed_in": "r²SCAN", "before_relaxation": {"source": "a calculated one from the Alexandria database", "space_group": "C2/c", "cell": {"a": 6.948, "b": 9.651, "c": 8.03, "beta": 113.72}, "sites": [["Sr", "4e", 0, 0.3281, 0.25], ["Cu", "4e", 0, 0.689, 0.25], ["Np", "4a", 0, 0, 0], ["O", "4e", 0, 0.0727, 0.25], ["O", "8f", 0.0889, 0.1978, 0.5881], ["O", "8f", 0.1967, 0.4545, 0.9121]]}}, "notes_on_the_results": {"notes": ["The crystal's relaxation moved far from the starting structure.", "The crystal's relaxation began in space group C2/c with 16 atoms in the primitive cell, and didn't keep that symmetry.", "Through its 8 O, Sr shares edges with 3 Sr and 4 Np, and corners with 5 Cu and 1 Np. Through its 3 O, Cu shares corners with 5 Sr and 3 Np. Through its 6 O, Np1 shares edges with 4 Sr, and corners with 2 Sr, 2 Cu and 2 Np (Np–O–Np 131°). Through its 6 O, Np2 shares edges with 4 Sr, and corners with 4 Cu and 2 Np (Np–O–Np 131°).", "Against the structure on which the magnetic orders were first compared, the lowest one's relaxation strains the crystal by up to 9.0% and shifts atoms by up to 0.58 Å.", "The band gap is direct, at the zone-boundary point k = (0.5, −0.5, 0). Both edges of the gap belong to the spin of the negative moments. r²SCAN puts the filled 5f levels of neptunium too high and the empty ones too low, so the real gap may be much wider than r²SCAN's, as it was by 1.5 to 2 eV in our tests of three dioxides. Here k is in the reciprocal axes of the conventional cell.", "Spin–orbit coupling changes the gap by at most a third, and on average narrows the direct gaps by under a third of the least one, so the bands are taken not to be inverted by it."]}, "run_times": {"relaxation_and_ground_state": ["The learned potential PET-OMat, first guess at the structure, which DFT may not use (16 atoms): 9 s on 4 vCPUs (AMD EPYC).", "r²SCAN single point, 2 runs (16 atoms): 30 s (100 k-points, light settings) and 77 s (45 k-points, spin-polarised) on 4 vCPUs (Intel Xeon).", "r²SCAN single point, 57 runs (spin-polarised): from 15 s (16 atoms, 100 k-points, light settings) to 7.5 min (32 atoms, 96 k-points) on 16 vCPUs (Intel Xeon), summing to 94 min.", "r²SCAN relaxation, 13 runs: from 63 s (16 atoms, 100 k-points, 9 steps) to 65 min (32 atoms, 48 k-points, spin-polarised, 40 steps) on 16 vCPUs (Intel Xeon), summing to 2.4 h.", "r²SCAN single point with band energies, 3 runs (16 atoms, spin-polarised): from 47 s (60 k-points, bands at 21 k-points) to 2.2 min (192 k-points, bands at 275 k-points) on 16 vCPUs (Intel Xeon), summing to 5.2 min.", "r²SCAN+SOC single point with band energies, 2 runs (16 atoms, 60 k-points): 3.4 min (bands at 21 k-points) and 12 min (with a search for the band edges over many further k-points) on 16 vCPUs (Intel Xeon).", "Together these used 69 vCPU-hours."]}}